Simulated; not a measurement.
{"formula": "CaMgP2O7", "space_group": "P-1", "property": "point defect", "of": {"defect": "V on Mg's site"}, "method": {"name": "r²SCAN supercell at one k-point, searched from several starting structures in PBEsol, corrected for its size, and set against HSE06's band edges", "program": "VASP 6.6.1, with our DFT code for the band edges and the permittivity, and pydefect 0.10.1 for the correction", "known_error": "Twenty-nine levels of Ti to Cu, nearly all in tetrahedral semiconductors, were 0.2 eV from measured ones on average, but both in gaps of over 3.5 eV were 0.8 too high; formation energies were 0.5 eV off for Schottky and Frenkel pairs, nearly all in halides, and a like calculation of neutral oxygen vacancies was 0.8 eV off."}, "notes": ["Charges from +3 to −3 were calculated, in a supercell of 88 atoms whose images lie 9.5 Å apart. There, at one mean-value k-point, away from Γ, VASP relaxed 42 defect structures with PBEsol, and then, with r²SCAN, the best at each charge that the defect held. A relaxation stops, often at its first step in the second functional, once it is predicted to gain under 4 meV more in the first or 8 meV in the second, and that gain is counted. One that runs out of steps may have up to 50 meV left. The size correction (after Kumagai and Oba) uses a static permittivity of 6.8 to 10.7 by axis.", "Where V has a partly filled d or f shell, its levels are less sure, since r²SCAN misplaces such a shell.", "The remaining notes are on the crystal's structure and ground state.", "The gap in r²SCAN is typically 20 to 30% too narrow, by our tests."], "caution": "Some of these results are doubtful; see the notes after them.", "structure": {"cell": {"a": 6.437, "b": 6.531, "c": 6.622, "alpha": 66.14, "beta": 87.03, "gamma": 82.52}, "sites": [["Ca", "2i", 0.14, 0.2313, 0.3203], ["Mg", "2i", 0.3512, 0.4017, 0.7251], ["P", "2i", 0.142, 0.7307, 0.2493], ["P", "2i", 0.3709, 0.8615, 0.8276], ["O", "2i", 0.029, 0.3949, 0.7828], ["O", "2i", 0.066, 0.8838, 0.3631], ["O", "2i", 0.2195, 0.8947, 0.0169], ["O", "2i", 0.2716, 0.7066, 0.7534], ["O", "2i", 0.3283, 0.5542, 0.3646], ["O", "2i", 0.3743, 0.1023, 0.6575], ["O", "2i", 0.4158, 0.244, 0.063]], "relaxed_in": "r²SCAN", "starting_structure": "a guess, made by putting other elements into another crystal's structure, and relaxing or resizing it with learned potentials"}, "values": {"host_band_gap_eV": 7.22, "stable_charges": [2, 1, 0, -3], "further_charges_may_be_stable": true, "transition_levels": [{"charges": "+2/+1", "above_valence_band_eV": 1.48, "below_conduction_band_eV": 5.73}, {"charges": "+1/0", "above_valence_band_eV": 3.37, "below_conduction_band_eV": 3.84}, {"charges": "0/-3", "above_valence_band_eV": 6.26, "below_conduction_band_eV": 0.96}], "formation_energy_with_fermi_level_at_valence_band_top_eV": {"+2": -4.5, "+1": -3.02, "0": 0.35, "-1": 7.19, "-2": 13.37, "-3": 19.14}, "formation_energy_with_fermi_level_in_mid_gap_eV": 0.35, "growth_for_these_energies": {"favours_the_defect": "most", "chemical_potentials_from_elements_at_0_K_eV": {"V": -1.78, "Mg": -3.38}, "in_equilibrium_with": ["solid Ca₂P₂O₇", "solid Mg₂P₂O₇ from the Materials Project", "solid VP₄ from the Materials Project", "solid Ca₂V(PO₄)(P₂O₇) from the Materials Project", "solid CaV₂O(PO₄)₂ from the Materials Project"]}, "unpaired_electrons": {"+2": 1, "+1": 2, "0": 3, "-3": 2}, "capture_of_a_carrier": {"charge_before": 1, "captures": "electron", "zero_phonon_line_eV": 3.84, "relaxation_energy_eV": 1.28, "mean_phonon_energy_meV": 86, "huang_rhys_factor": 14.9, "classical_barrier_to_nonradiative_capture_eV": 1.28, "emission_peak_if_radiative_eV": 2.56, "emission_width_at_300_K_eV": 0.81}}, "ground_state": {"method": "r²SCAN", "program": "our DFT code", "energy_above_hull_meV_per_atom": 0, "magnetic_order": "none"}, "notes_on_the_results": {"notes": ["Aligned by the mean electrostatic potential, HSE06's valence-band top lies 0.85 eV below r²SCAN's, and its conduction-band bottom 0.29 eV above r²SCAN's, whose gap is 6.08 eV with the supercell's settings. Unless it is said below, a deep level stays put while those edges move, so its depth changes by that edge's shift.", "The level (0/−3) takes more than one electron at once (negative U), and there the charge −1 lies 0.58 eV higher and −2 lies 0.50 eV higher.", "At a charge of +3, it has 6 O at 1.82 to 2.05 Å, where Mg had 6 O at 2.07 to 2.19 Å. At a charge of +2, with one unpaired electron and 87% of the atoms' spin on one V, it has 6 O at 1.84 to 2.05 Å, where Mg had 6 O at 2.07 to 2.19 Å. At a charge of +1, with two unpaired electrons and 96% of the atoms' spin on one V, it has 6 O at 1.98 to 2.10 Å, where Mg had 6 O at 2.07 to 2.19 Å. At a charge of 0, with three unpaired electrons and 99% of the atoms' spin on one V, it has 6 O at 2.13 to 2.20 Å, where Mg had 6 O at 2.07 to 2.19 Å. At a charge of −3, with two unpaired electrons and 93% of the atoms' spin on one V, it has 3 O at 1.82 to 2.30 Å, where Mg had 6 O at 2.07 to 2.19 Å (of which 3 O are now 2.30 to 3.37 Å away), and lies 0.9 Å off the site, and one O atom has moved 1.3 Å off its site.", "At a charge of +1 the defect can capture an electron from the conduction-band bottom, which frees 3.84 eV. The atoms then move, by 2.4 amu^½ Å in mass-weighted distance, and give 1.28 eV to phonons, so the emission peaks at 2.56 eV. Of that relaxation, 0.49 eV is the correction for the cell's size, mostly for the ions' polarisation beyond it. The motion and its forces are only those within the cell. By the forces that set off that motion, the phonons' mean energy is 86 meV, and so the Huang–Rhys factor is 15. That makes the band 0.78 eV wide at half its height in the cold, and 0.81 eV at 300 K. The two states' parabolas cross 1.3 eV up, which is the classical barrier to capture without light. Any error in HSE06's gap passes into these energies. Stiff modes rule the phonons' mean energy, so the Huang–Rhys factor is a lower bound. This isn't the light of a transition within V's own d or f shells, which wasn't calculated. The electron is taken from its band's edge, though by this method it first traps itself in this crystal, by 1.15 eV, which would lower the zero-phonon line by as much. In our tests in GaN, this method's emission peaks were 0.15 to 0.9 eV too low.", "At a charge of +3, but for the move of the valence-band top to HSE06's, holes are bound hardly more deeply than in the perfect crystal, if at all, and may lie on the host. So that charge isn't counted. Whether a charge more positive than +2 is stable isn't known, since that turns on an energy that this method can't give.", "These numbers aren't settled, and are only for information. With the Fermi level at the valence-band top, the formation energy came out at −4.74 eV at a charge of +3. Counted from the valence-band top, the runs put the level (+3/+2) at 0.24 eV.", "O₂ is taken as no richer than at 1000 K and 1 bar, and all else is at 0 K. With the Fermi level less than 3.02 eV above the valence-band top, or less than 0.84 eV below the conduction-band bottom, its energy is below zero, so it would form until it had pushed the Fermi level back.", "By this method, the last electron at a charge of −3 is bound hardly more deeply, if at all, than one that traps itself in the perfect crystal, which gains 1.15 eV with its self-interaction avoided. So it may belong or pass to the host, and that charge may not be stable. Only the nearest neighbours are listed, so longer bonds may be left out. HSE06 often makes so wide a gap too narrow, by a few tenths of an eV or, in the widest, by over 2 eV, so levels may lie further from one edge or both than is given, and one just inside the true gap may be missed. The edges' error also passes into the formation energies of charged states, and of those with a shallow or localised carrier."]}, "run_times": {"this_property": ["Our DFT code, r²SCAN single point (22 atoms, 48 k-points): 14 s on 4 vCPUs (AMD EPYC).", "Our DFT code, HSE06 single point with band energies (22 atoms, 3×3×3 k-mesh, bands at 1 k-point): 82 s on 16 vCPUs (AMD EPYC).", "Our DFT code, r²SCAN single point with band energies (22 atoms, 80 k-points, bands at 4 k-points): 12 s on 16 vCPUs (AMD EPYC).", "Our DFT code, r²SCAN DFPT Γ-point phonons, permittivity and Born charges with their ground state (22 atoms, 48 k-points, further k-points of its own for the field's response): 58 s on 16 vCPUs (AMD EPYC).", "pydefect, finite-size charge corrections, 46 runs: 2 to 3 s each on 4 vCPUs, summing to 1.8 min.", "Its runs, timed or not, include those on the perfect crystal, and any on an element, but not those behind its hull of competing phases."]}}